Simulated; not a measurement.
{"formula": "La2ScRh4Ga3", "space_group": "P-4m2", "property": "optical response and colour of a metal", "method": {"name": "r²SCAN", "program": "dft", "known_error": "In our tests on 21 metals, its reflectance near 633 nm missed the measured one by 4 percentage points in the median, but by 19 to 28 in copper, TiN and AuAl₂, and in an earlier test by 38 in VN."}, "notes": ["The spectrum is that of independent particles, without local fields or spin–orbit coupling. The free electrons' damping isn't calculated, but taken as 0.1 eV. The transitions between bands are smeared by 0.1 eV, and their lifetimes, which would smooth peaks and dips, are left out.", "A reflectance is a flat surface's at normal incidence, and the colour is that of its mirror reflection in daylight. They and ε are means over polarisations. The film is free-standing and has that mean ε, and the sunlight is AM1.5G. The sphere is far smaller than the wavelength, and a value for a range is a mean over photon energy.", "r²SCAN misplaces the f levels of La, so the transitions from or to them are unreliable.", "The lowest plasmon is taken as the first energy at which ε₁ rises through zero with an ε₂ under 2, or under 5 if that zero is sharp. The strongest peak of energy loss can lie far higher. Over 8 eV ε₁ often grazes zero, so the plasmon can be many eV wide, and another zero could have counted. Its energy hasn't been tested against measurement."], "structure": {"cell": {"a": 4.265, "c": 10.69}, "sites": [["La", "2g", 0, 0.5, 0.2702], ["Sc", "1a", 0, 0, 0], ["Rh", "1c", 0.5, 0.5, 0.5], ["Rh", "1d", 0, 0, 0.5], ["Rh", "2g", 0, 0.5, 0.8565], ["Ga", "1b", 0.5, 0.5, 0], ["Ga", "2g", 0, 0.5, 0.6175]], "relaxed_in": "r²SCAN", "starting_structure": "a calculated one from the Alexandria database"}, "values": {"unscreened_plasma_energy_of_free_electrons_eV": 3.11, "least_unscreened_plasma_energy_over_polarisations_eV": 3.0, "polarisation_of_plasmon_and_onset": "along c", "lowest_plasmon_eV": 13.0, "interband_onset_eV": null, "reflectance_percent": {"450 nm": 50, "550 nm": 52, "633 nm": 50, "650 nm": 51}, "permittivity_at_633_nm": {"ε1": 2.3, "ε2": 18}, "interband_ε2": {"0.5 eV": 64, "0.75 eV": 26, "1 eV": 29, "1.25 eV": 27, "1.5 eV": 24, "2 eV": 18, "3 eV": 16, "5 eV": 7.5}, "colour_CIELAB": {"L*": 77, "a*": -2, "b*": 0, "C*": 2}, "sunlight_absorbed_by_an_opaque_piece_percent": 45, "daylight_through_a_10_nm_film_percent": 23, "width_of_hyperbolic_range_eV": 0.0, "absorption_of_a_small_sphere_in_water_um2_per_um3": {"400 to 700 nm": 14, "700 to 1350 nm": 5.3}, "mean_interband_ε2_from_800_to_2500_nm": 30}, "ground_state": {"method": "r²SCAN", "program": "dft", "energy_above_hull_meV_per_atom": 48, "magnetic_order": "none"}, "notes_on_the_results": {"notes": ["The free electrons' plasma energy is 3.11 eV (3.0 across c and 3.3 along c). The plasmon is given for light polarised along c, where the crystal conducts best. That polarisation's ε₁ first rises through zero at 1.48 eV, but with an ε₂ of 20 that is too damped to count as a plasmon. The lowest zero that is sharp, or has little loss, is the plasmon at 13.00 eV.", "For light polarised along c, the ε₂ of the transitions between bands is already over 1 at 0.3 eV, the lowest energy that is looked at, so no onset is given. A clear window, in which it stays under 1 just above the plasmon, is looked for only where the plasmon lies under 5 eV.", "At 633 nm, depending on the polarisation, it reflects 53% across c and 43% along c, a contrast of 10 points.", "The absorption of a small sphere of it in water has no strong, clear peak between 0.5 and 5 eV, but rises to 70 μm² per μm³ by 5 eV. The sphere's plasmon needs ε₁ near −3.5 and a small ε₂.", "From 0.78 eV to 1.47 eV, ε₁ is negative for one polarisation and positive for another, and that is the widest of several such stretches. But to count as hyperbolic it has to be larger in size than ε₂ in both, and no such range is 0.05 eV wide. Within that stretch it comes nearest at 0.85 eV, where ε is 6.7 + 26i across c and −7.8 + 32i along c."]}, "run_times": {"this_property": ["r²SCAN single point with independent-particle optics (10 atoms, 294 k-points, 147-point k-mesh for the optics, 179 bands, k·p interpolation between the k-points): 1.8 min on 4 vCPUs (AMD EPYC)."]}}